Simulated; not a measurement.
{"formula": "Sc6MnCo2", "space_group": "Immm", "property": "relaxed structure and formation energy", "method": {"name": "r²SCAN", "program": "dft", "known_error": "On magnetic metals in our tests, it missed measured formation enthalpies by 0.08 eV per atom and volumes by 2% on average. Its competing phases and elements may have used any of our builds. Put on one zero, their energies agreed within 0.13 meV per atom in nine of ten, but about one magnetic run in fifty ended in another state."}, "notes": ["A learned potential took the relaxation's first steps, and DFT finished it. No distortion of lower symmetry was looked for, except any that an order of spins or orbitals brings, so the crystal may be unstable against one.", "The hull is built from a list of measured and predicted phases of these elements, in the same method. Most of those were relaxed by a learned potential and then loosely by DFT, which in a few left the potential's cell as it was.", "In our tests the cohesive energies of 22 transition metals missed by 0.4 eV per atom on average, and a compound carries its elements' errors in proportion.", "The states at the Fermi level are averaged over about 0.1 eV.", "A label such as Sc1 counts that element's sites, in the structure's order.", "The formation energy is relative to hcp Sc (ferromagnetic in r²SCAN, unlike the real metal; the moments lower that metal by about 40 meV per Sc atom), antiferromagnetic δ-Mn (lower in r²SCAN than its usual form) and ferromagnetic fcc Co (lower in r²SCAN than its usual form).", "Our list of phases has no other structure of this formula, so none was compared.", "r²SCAN puts the magnetic metals Cr, Fe and Co too low in energy beside many of their compounds, so one that has been made can seem unstable, most of all where that element is among its competing phases. In our tests, the formation energies of CoSb, Co₂P, Zr₂Co, HfCo₂, FeGe, FeSi and Cr₃Si lay about 0.1 to 0.2 eV per atom above measured ones, but those of Pt's alloys with Cr or Fe (CrPt₃, FePt, FePt₃ and Fe₃Pt) lay about as far below.", "r²SCAN can give a metal moments that are too large, or that the real one lacks, and can choose the wrong order."], "structure": {"cell": {"a": 8.879, "b": 8.65, "c": 9.284}, "sites": [["Sc", "8l", 0, 0.3115, 0.3257], ["Sc", "8m", 0.1971, 0, 0.2436], ["Sc", "8n", 0.1832, 0.2822, 0], ["Mn", "2a", 0, 0, 0], ["Mn", "2c", 0.5, 0.5, 0], ["Co", "4e", 0.3162, 0, 0], ["Co", "4j", 0.5, 0, 0.3817]], "relaxed_in": "r²SCAN", "before_relaxation": {"source": "a calculated one from the Alexandria database", "space_group": "Immm", "cell": {"a": 8.559, "b": 8.783, "c": 9.233}, "sites": [["Sc", "8l", 0, 0.3079, 0.3239], ["Sc", "8m", 0.1946, 0, 0.2472], ["Sc", "8n", 0.1824, 0.2744, 0], ["Mn", "2a", 0, 0, 0], ["Mn", "2c", 0.5, 0.5, 0], ["Co", "4e", 0.3259, 0, 0], ["Co", "4j", 0.5, 0, 0.3788]]}}, "values": {"formation_energy_eV_per_atom": -0.109, "energy_above_hull_meV_per_atom": 46, "cohesive_energy_eV_per_atom": 4.2, "band_gap_eV": 0.0, "states_at_fermi_level_per_eV_per_atom": 0.9, "unenhanced_sommerfeld_coefficient_mJ_per_K2_per_mol_of_atoms": 2.12, "density_g_per_cm3": 4.12, "volume_Å3_per_atom": 19.81, "magnetic_order": "antiferromagnetic", "kind_of_order_is_decided_in_this_method": true, "net_moment_μB_per_formula_unit": 0.0, "dimensions_of_bonding": 3, "is_polar": false, "nearest_neighbours_Å": {"Co–Co": 2.2, "Sc–Co": 2.5, "Mn–Co": 2.81, "Sc–Mn": 2.86}, "neighbours": {"Sc1": "3 Co (1 at 2.52 and 2 at 2.82 Å), 1 Mn at 3.14 Å and 10 Sc at 3.21 to 3.44 Å", "Sc2": "2 Co at 2.50 and 2.98 Å, 2 Mn at 2.86 and 2.95 Å and 9 Sc at 3.21 to 3.50 Å", "Sc3": "3 Co (1 at 2.71 and 2 at 2.72 Å), 2 Mn at 2.93 and 3.39 Å and 9 Sc at 3.22 to 3.44 Å", "Mn1": "2 Co at 2.81 Å and 8 Sc (4 at 2.86 and 4 at 2.93 Å)", "Mn2": "12 Sc (4 at 2.95, 4 at 3.14 and 4 at 3.39 Å) [icosahedron]", "Co1": "8 Sc (2 at 2.50, 2 at 2.71 and 4 at 2.82 Å) and 1 Mn at 2.81 Å", "Co2": "1 Co at 2.20 Å and 8 Sc (2 at 2.52, 4 at 2.72 and 2 at 2.98 Å)"}, "lowest_mixture_of_other_formulas": [{"formula": "ScCo", "space_group": "Pm-3m", "share_of_atoms": 0.444, "formation_energy_eV_per_atom": -0.295, "structure_is_from": "the Materials Project"}, {"formula": "Sc", "share_of_atoms": 0.389}, {"formula": "ScMn2", "space_group": "Fd-3m", "share_of_atoms": 0.167, "formation_energy_eV_per_atom": -0.138, "structure_is_by_analogy": true}], "energy_above_that_mixture_meV_per_atom": 46}, "run_times": {"relaxation_and_ground_state": ["The learned potential PET-OMat, first guess at the structure, which DFT may not use (18 atoms): 8 s on 4 vCPUs (AMD EPYC).", "r²SCAN single point (18 atoms, 3×3×3 k-mesh, spin-polarised): 38 s on 4 vCPUs (Intel Xeon).", "r²SCAN single point, 17 runs (spin-polarised): from 22 s (18 atoms, 96 k-points, light settings) to 4.4 min (72 atoms, 24 k-points, light settings) on 16 vCPUs, summing to 29 min.", "r²SCAN relaxation, 2 runs (spin-polarised): 51 s (18 atoms, 108 k-points, 6 steps) and 3.8 min (36 atoms, 54 k-points, 11 steps) on 16 vCPUs (Intel Xeon).", "r²SCAN single point (18 atoms, 96 k-points, spin-polarised, light settings): 2.4 min on 16 vCPUs (Intel Xeon).", "r²SCAN single point with band energies (36 atoms, 128 k-points, bands at 93 k-points, spin-polarised): 5.7 min on 16 vCPUs (Intel Xeon).", "Together these used 11 vCPU-hours."]}}